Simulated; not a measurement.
{"material": "VP on Si(111)", "family": "metallic compounds on silicon and germanium", "design": {"semiconductor": "Si", "face": "(111)", "contact": "VP"}, "name": "VP on Si(111)", "semiconductor": "Si", "semiconductor_face": "(111)", "contact": "VP", "contact_structure": "relaxed from COD 1539250", "contact_space_group": "P6_3/mmc", "spin": "none, so any magnetic order is left out", "terminating_element": null, "segregated_element": null, "method": "Periodic cells of alternating semiconductor and contact, each with two interfaces and its own orientation of the contact, which takes the strain. The learned potential PET-MAD chose each cell's endings and arrangement. Our DFT code then relaxed all but the semiconductor's middle in r²SCAN (PAW, 480 eV). A barrier joins r²SCAN's Fermi level to the bulk's HSE06 band edges through the electrostatic potential in that middle, with spin–orbit coupling in the valence edge. It and the interface energy are means of the cell's two interfaces. The interface energy is against the bulk semiconductor and the strained contact, whose strain energy is the learned potential's, at the chemical potentials given, which are in the middle of any range that is left free, and against the pure element for any added atoms. That with no reservoir has each cell at the potentials that favour it least, of those that the two crystals allow. A relaxation has settled once its forces are under 0.12 eV/Å and the next step promises under 0.03 eV, or once they are under 0.35 eV/Å and two steps have gained under 0.03 eV.", "check_against_measurements": {"summary": "This method failed its comparison with measurements on such contacts. Against published barriers of 12 compound contacts on Si and Ge, half of them sputtered nitrides and most with one reading, it was 0.30 eV off (root mean square). The difference between two contacts was 0.36 eV off, which is worse than the 0.26 eV of predicting none, and had the right sign in only 7 of 18 pairs that differ by 0.2 eV or more. Three of the nitrides, including the worst miss, had an amorphous layer at the interface, which the calculation lacks, but it fails without them too. SiGe and interface energies are unchecked. So these values are this method's, and aren't known to be a real contact's.", "properties": {}}, "notes": ["every interface is clean and at 0 K; the search lets the outer 3 to 4 Å of each crystal mix, which for a reactive metal can take up most or all of the contact, as that may be only 11 Å thick", "the search is short and can miss the lowest arrangement, and the barriers have no image lowering or band bending", "the k-mesh is shifted to leave out the zone's centre, so states at a band's very edge aren't sampled; a negative barrier means that the Fermi level lies in the band, and its size is rough", "VASP supplied the band edges' small steps from the k-mesh to the true extrema, and the spin–orbit shift"], "electron_barrier_eV": 0.66, "hole_barrier_eV": 0.46, "hse06_band_gap_eV": 1.12, "interface_energy_J_per_m2": 1.62, "interface_energy_with_no_reservoir_J_per_m2": 2.17, "values_are": "means over the cells", "cells_without_a_result": 0, "barrier_standard_error_eV": 0.08, "barrier_standard_error_is": "from the 0.14 eV by which such a contact's cells usually scatter", "chemical_potentials_against_the_elements_eV": {"Si": 0.0, "V": -0.89, "P": -0.89}, "cells": [{"contact_face": "(10-10)", "contact_strains_percent": [5.8, -6.8], "area_angstrom2": 38.4, "formula": "P19Si46V20", "electron_barrier_eV": 0.55, "hole_barrier_eV": 0.57, "interface_energy_J_per_m2": 1.41, "rough_electron_barriers_at_the_semiconductors_upper_and_lower_faces_from_the_field_in_its_middle_eV": [0.42, 0.67], "k_mesh": [6, 6, 1], "largest_force_eV_per_angstrom": 0.1, "relaxation_settled": true, "thickest_mixed_layer_angstrom": 0.0, "contact_atoms": 39, "contact_atoms_over_3.6_angstrom_from_the_semiconductors": 30, "structure_from_the_learned_potential": {"lattice_angstrom": [[0.0, 6.662, 0.0], [-5.77, -3.331, 0.0], [-2.881, 1.118, 37.981]], "species": ["V", "V", "V", "V", "P", "P", "P", "P", "V", "V", "V", "V", "Si", "Si", "Si", "Si", "Si", "Si", "Si", "Si", "Si", "Si", "Si", "Si", "Si", "Si", "Si", "Si", "Si", "Si", "Si", "Si", "Si", "Si", "Si", "Si", "Si", "Si", "Si", "Si", "Si", "Si", "Si", "Si", "Si", "Si", "Si", "Si", "Si", "Si", "Si", "Si", "Si", "Si", "Si", "Si", "Si", "Si", "P", "P", "P", "V", "V", "V", "V", "P", "P", "P", "P", "V", "V", "V", "V", "P", "P", "P", "P", "V", "V", "V", "V", "P", "P", "P", "P"], "cartesian_positions_angstrom": [[-1.464, 3.311, -14.738], [-4.328, 3.312, -14.738], [-4.34, -0.02, -14.742], [-1.468, -0.019, -14.736], [-2.898, -1.683, -13.785], [-2.903, 1.644, -13.786], [-0.009, -0.017, -12.92], [-0.019, 3.316, -12.907], [-1.436, 5.044, -11.944], [-1.437, 1.59, -11.959], [-4.364, -1.724, -11.956], [-4.365, 1.693, -11.942], [-2.757, 3.314, -10.622], [-3.028, -0.017, -10.616], [-0.039, 3.318, -10.598], [-5.772, -3.332, -10.507], [-2.015, 3.312, -8.322], [-3.748, -0.018, -8.317], [-5.767, -3.327, -8.169], [-5.766, 1.064, -7.548], [-1.92, 1.132, -7.434], [-3.844, -2.2, -7.435], [-1.923, 1.11, -5.104], [-3.846, -2.221, -5.104], [0.0, 4.442, -5.104], [0.0, 2.221, -4.318], [-1.923, -1.11, -4.318], [-3.846, 2.221, -4.318], [0.0, 2.221, -1.963], [-1.923, -1.11, -1.963], [-3.846, 2.221, -1.963], [-3.846, 0.0, -1.178], [0.0, 6.662, -1.178], [-1.923, 3.331, -1.178], [-3.846, 0.0, 1.178], [0.0, 6.662, 1.178], [-1.923, 3.331, 1.178], [-1.923, 1.11, 1.963], [-3.846, -2.221, 1.963], [0.0, 4.442, 1.963], [-1.923, 1.11, 4.318], [-3.846, -2.221, 4.318], [0.0, 4.442, 4.318], [0.0, 2.221, 5.104], [-1.923, -1.11, 5.104], [-3.846, 2.221, 5.104], [-0.005, 2.215, 7.451], [-1.908, 5.553, 7.466], [-3.874, 2.223, 7.466], [-1.937, 3.316, 8.218], [-3.844, -0.014, 8.218], [-5.776, -3.304, 8.316], [-1.949, 3.293, 10.564], [-3.839, -0.038, 10.563], [-0.009, 0.052, 10.718], [-0.009, 4.426, 11.237], [-3.77, 4.444, 11.466], [-2.018, 1.113, 11.467], [-0.011, 4.418, 13.467], [-2.547, 1.102, 13.719], [-3.246, 4.434, 13.718], [-4.322, 2.524, 14.798], [-1.468, -0.808, 14.801], [-4.327, -0.341, 14.815], [-1.467, 2.992, 14.818], [-0.012, 1.092, 15.531], [-0.01, 4.431, 15.913], [-2.895, -0.573, 16.652], [-2.901, 2.758, 16.654], [-1.497, 4.422, 17.622], [-1.426, 1.095, 17.558], [-4.298, 1.09, 17.625], [-4.368, -2.235, 17.56], [-0.013, 2.758, 18.526], [-0.013, 6.092, 18.524], [-2.872, 1.094, 19.489], [-2.922, 4.425, 19.489], [-1.454, -0.586, 20.418], [-1.454, 2.776, 20.417], [-4.34, 2.746, 20.417], [-4.34, -0.556, 20.415], [-0.012, 4.426, 21.354], [-0.012, 1.095, 21.344], [-2.898, 2.761, 22.31], [-2.898, -0.566, 22.31]]}, "structure_relaxed_in_r2scan": {"lattice_angstrom": [[0.0, 6.662, 0.0], [-5.77, -3.331, 0.0], [-2.883, 1.12, 38.01]], "species": ["V", "V", "V", "V", "P", "P", "P", "P", "V", "V", "V", "V", "Si", "Si", "Si", "Si", "Si", "Si", "Si", "Si", "Si", "Si", "Si", "Si", "Si", "Si", "Si", "Si", "Si", "Si", "Si", "Si", "Si", "Si", "Si", "Si", "Si", "Si", "Si", "Si", "Si", "Si", "Si", "Si", "Si", "Si", "Si", "Si", "Si", "Si", "Si", "Si", "Si", "Si", "Si", "Si", "Si", "Si", "P", "P", "P", "V", "V", "V", "V", "P", "P", "P", "P", "V", "V", "V", "V", "P", "P", "P", "P", "V", "V", "V", "V", "P", "P", "P", "P"], "cartesian_positions_angstrom": [[-1.451, 3.284, -14.786], [-4.33, 3.304, -14.756], [-4.344, -0.008, -14.792], [-1.459, -0.023, -14.754], [-2.896, -1.691, -13.825], [-2.899, 1.637, -13.819], [-0.011, -0.024, -12.924], [-0.008, 3.304, -12.942], [-1.466, 5.031, -11.957], [-1.454, 1.577, -11.981], [-4.319, -1.76, -11.96], [-4.339, 1.71, -11.962], [-2.723, 3.296, -10.597], [-3.048, -0.02, -10.606], [-0.014, 3.302, -10.649], [-5.788, -3.341, -10.545], [-2.035, 3.306, -8.302], [-3.746, -0.024, -8.316], [-5.777, -3.334, -8.189], [-5.769, 1.056, -7.554], [-1.924, 1.119, -7.426], [-3.852, -2.208, -7.426], [-1.923, 1.11, -5.104], [-3.846, -2.221, -5.104], [0.0, 4.442, -5.104], [0.0, 2.221, -4.318], [-1.923, -1.11, -4.318], [-3.846, 2.221, -4.318], [0.0, 2.221, -1.963], [-1.923, -1.11, -1.963], [-3.846, 2.221, -1.963], [-3.846, 0.0, -1.178], [0.0, 6.662, -1.178], [-1.923, 3.331, -1.178], [-3.846, 0.0, 1.178], [0.0, 6.662, 1.178], [-1.923, 3.331, 1.178], [-1.923, 1.11, 1.963], [-3.846, -2.221, 1.963], [0.0, 4.442, 1.963], [-1.923, 1.11, 4.318], [-3.846, -2.221, 4.318], [0.0, 4.442, 4.318], [0.0, 2.221, 5.104], [-1.923, -1.11, 5.104], [-3.846, 2.221, 5.104], [-0.007, 2.211, 7.449], [-1.909, 5.552, 7.465], [-3.875, 2.222, 7.468], [-1.931, 3.312, 8.212], [-3.844, -0.019, 8.209], [-5.775, -3.307, 8.315], [-1.948, 3.292, 10.552], [-3.838, -0.037, 10.55], [-0.011, 0.046, 10.717], [-0.004, 4.418, 11.219], [-3.762, 4.44, 11.461], [-2.018, 1.107, 11.465], [-0.006, 4.406, 13.452], [-2.515, 1.105, 13.696], [-3.271, 4.446, 13.695], [-4.316, 2.511, 14.81], [-1.474, -0.838, 14.823], [-4.312, -0.295, 14.845], [-1.474, 3.014, 14.826], [-0.008, 1.098, 15.485], [-0.011, 4.435, 15.919], [-2.89, -0.571, 16.683], [-2.897, 2.763, 16.676], [-1.487, 4.435, 17.616], [-1.394, 1.09, 17.561], [-4.299, 1.081, 17.609], [-4.393, -2.223, 17.569], [-0.018, 2.771, 18.537], [-0.001, 6.084, 18.538], [-2.862, 1.095, 19.491], [-2.925, 4.428, 19.488], [-1.452, -0.589, 20.421], [-1.457, 2.776, 20.421], [-4.332, 2.759, 20.424], [-4.336, -0.559, 20.412], [-0.004, 4.426, 21.351], [-0.013, 1.096, 21.341], [-2.889, 2.753, 22.309], [-2.901, -0.565, 22.306]]}}, {"contact_face": "(0001)", "contact_strains_percent": [1.7, 1.7], "area_angstrom2": 115.3, "formula": "P53Si139V65", "electron_barrier_eV": 0.73, "hole_barrier_eV": 0.39, "interface_energy_J_per_m2": 1.86, "rough_electron_barriers_at_the_semiconductors_upper_and_lower_faces_from_the_field_in_its_middle_eV": [0.78, 0.68], "k_mesh": [4, 4, 1], "largest_force_eV_per_angstrom": 0.157, "relaxation_settled": true, "thickest_mixed_layer_angstrom": 0.1, "contact_atoms": 118, "contact_atoms_over_3.6_angstrom_from_the_semiconductors": 71, "structure_from_the_learned_potential": {"lattice_angstrom": [[11.539, 0.0, 0.0], [-5.77, 9.993, 0.0], [-6.177, 2.904, 36.838]], "species": ["V", "V", "V", "V", "V", "V", "V", "V", "V", "V", "V", "V", "V", "P", "P", "P", "P", "P", "P", "P", "P", "P", "P", "P", "P", "P", "V", "V", "V", "V", "V", "V", "V", "V", "V", "V", "V", "V", "V", "P", "Si", "Si", "Si", "Si", "Si", "Si", "Si", "Si", "Si", "Si", "Si", "Si", "Si", "Si", "Si", "Si", "Si", "Si", "Si", "Si", "Si", "Si", "Si", "Si", "Si", "Si", "Si", "Si", "Si", "Si", "Si", "Si", "Si", "Si", "Si", "Si", "Si", "Si", "Si", "Si", "Si", "Si", "Si", "Si", "Si", "Si", "Si", "Si", "Si", "Si", "Si", "Si", "Si", "Si", "Si", "Si", "Si", "Si", "Si", "Si", "Si", "Si", "Si", "Si", "Si", "Si", "Si", "Si", "Si", "Si", "Si", "Si", "Si", "Si", "Si", "Si", "Si", "Si", "Si", "Si", "Si", "Si", "Si", "Si", "Si", "Si", "Si", "Si", "Si", "Si", "Si", "Si", "Si", "Si", "Si", "Si", "Si", "Si", "Si", "Si", "Si", "Si", "Si", "Si", "Si", "Si", "Si", "Si", "Si", "Si", "Si", "Si", "Si", "Si", "Si", "Si", "Si", "Si", "Si", "Si", "Si", "Si", "Si", "Si", "Si", "Si", "Si", "Si", "Si", "Si", "Si", "Si", "Si", "Si", "Si", "Si", "Si", "Si", "Si", "V", "V", "V", "V", "V", "V", "V", "V", "V", "V", "V", "V", "V", "P", "P", "P", "P", "P", "P", "P", "P", "P", "P", "P", "P", "P", "V", "V", "V", "V", "V", "V", "V", "V", "V", "V", "V", "V", "V", "P", "P", "P", "P", "P", "P", "P", "P", "P", "P", "P", "P", "P", "V", "V", "V", "V", "V", "V", "V", "V", "V", "V", "V", "V", "V", "P", "P", "P", "P", "P", "P", "P", "P", "P", "P", "P", "P", "P"], "cartesian_positions_angstrom": [[2.435, 9.796, -15.446], [-0.143, 0.579, -15.444], [9.135, 2.947, -15.415], [4.693, 7.45, -15.422], [0.742, 3.687, -15.389], [5.981, 2.143, -15.381], [1.584, 6.741, -15.386], [2.93, 1.352, -15.372], [3.808, 4.425, -15.37], [-3.708, 8.248, -15.37], [6.917, 5.2, -15.368], [-0.661, 9.044, -15.356], [-1.496, 5.997, -15.355], [4.243, 9.264, -13.981], [7.784, 1.633, -13.946], [-0.599, 2.391, -13.934], [6.454, 6.97, -13.855], [1.606, 0.04, -13.853], [1.126, 8.544, -13.846], [8.723, 4.727, -13.833], [4.663, 0.87, -13.807], [0.314, 5.472, -13.812], [3.346, 6.218, -13.82], [5.573, 3.925, -13.799], [2.502, 3.142, -13.802], [-1.959, 7.754, -13.746], [-0.236, 0.531, -12.547], [2.527, 9.888, -12.529], [9.13, 2.856, -12.483], [4.67, 7.551, -12.386], [0.705, 3.632, -12.349], [6.111, 2.112, -12.32], [-3.866, 8.233, -12.296], [-0.612, 9.142, -12.277], [6.962, 5.166, -12.287], [3.812, 4.442, -12.274], [1.605, 6.836, -12.29], [-1.41, 5.887, -12.264], [2.818, 1.32, -12.265], [7.598, 3.326, -10.84], [9.649, 1.128, -10.812], [0.558, 1.784, -10.665], [3.384, 8.713, -10.623], [5.937, 9.092, -10.621], [1.078, 9.912, -10.618], [-1.141, 3.767, -10.593], [-3.053, 6.561, -10.599], [-2.499, 9.26, -10.599], [-0.4, 7.435, -10.57], [4.59, 1.269, -10.577], [3.403, 6.237, -10.569], [2.541, 3.202, -10.547], [6.054, 6.62, -10.568], [0.82, 5.35, -10.558], [5.428, 3.818, -10.522], [9.616, 1.102, -7.63], [5.801, 9.908, -8.354], [1.808, 10.013, -8.335], [-1.805, 3.386, -8.321], [-1.969, 9.978, -8.326], [0.01, 6.709, -8.3], [-3.792, 6.627, -8.306], [3.782, 6.643, -8.265], [2.009, 3.299, -8.243], [5.735, 3.428, -8.21], [5.774, 7.714, -7.486], [5.711, 1.16, -7.477], [7.754, 4.428, -7.489], [0.079, 4.464, -7.467], [1.908, 1.073, -7.472], [1.898, 7.816, -7.465], [-1.916, 7.776, -7.43], [3.834, 4.47, -7.387], [7.693, 4.442, -5.104], [5.77, 7.773, -5.104], [9.616, 1.11, -5.104], [0.0, 4.442, -5.104], [-1.923, 7.773, -5.104], [1.923, 1.11, -5.104], [3.846, 4.442, -5.104], [1.923, 7.773, -5.104], [5.77, 1.11, -5.104], [-1.923, 5.552, -4.318], [-3.846, 8.883, -4.318], [0.0, 2.221, -4.318], [1.923, 5.552, -4.318], [0.0, 8.883, -4.318], [3.846, 2.221, -4.318], [5.77, 5.552, -4.318], [3.846, 8.883, -4.318], [7.693, 2.221, -4.318], [-1.923, 5.552, -1.963], [-3.846, 8.883, -1.963], [0.0, 2.221, -1.963], [1.923, 5.552, -1.963], [0.0, 8.883, -1.963], [3.846, 2.221, -1.963], [5.77, 5.552, -1.963], [3.846, 8.883, -1.963], [7.693, 2.221, -1.963], [0.0, 6.662, -1.178], [-1.923, 9.993, -1.178], [1.923, 3.331, -1.178], [3.846, 6.662, -1.178], [1.923, 9.993, -1.178], [5.77, 3.331, -1.178], [-3.846, 6.662, -1.178], [0.0, 0.0, -1.178], [-1.923, 3.331, -1.178], [0.0, 6.662, 1.178], [-1.923, 9.993, 1.178], [1.923, 3.331, 1.178], [3.846, 6.662, 1.178], [1.923, 9.993, 1.178], [5.77, 3.331, 1.178], [-3.846, 6.662, 1.178], [5.77, 9.993, 1.178], [-1.923, 3.331, 1.178], [1.923, 7.773, 1.963], [5.77, 1.11, 1.963], [3.846, 4.442, 1.963], [5.77, 7.773, 1.963], [9.616, 1.11, 1.963], [7.693, 4.442, 1.963], [-1.923, 7.773, 1.963], [1.923, 1.11, 1.963], [0.0, 4.442, 1.963], [1.923, 7.773, 4.318], [5.77, 1.11, 4.318], [3.846, 4.442, 4.318], [5.77, 7.773, 4.318], [9.616, 1.11, 4.318], [7.693, 4.442, 4.318], [-1.923, 7.773, 4.318], [1.923, 1.11, 4.318], [0.0, 4.442, 4.318], [3.846, 8.883, 5.104], [7.693, 2.221, 5.104], [5.77, 5.552, 5.104], [-3.846, 8.883, 5.104], [0.0, 2.221, 5.104], [-1.923, 5.552, 5.104], [0.0, 8.883, 5.104], [3.846, 2.221, 5.104], [1.923, 5.552, 5.104], [3.838, 8.883, 7.392], [-1.927, 5.552, 7.426], [-0.064, 8.88, 7.477], [0.023, 2.269, 7.476], [5.793, 5.506, 7.475], [7.738, 2.178, 7.475], [-3.916, 8.856, 7.47], [1.929, 5.616, 7.474], [11.461, 0.039, 8.237], [1.915, 9.909, 8.242], [3.912, 6.704, 8.239], [-0.047, 6.692, 8.31], [7.681, 6.61, 8.311], [-1.88, 3.35, 8.31], [-2.015, 9.931, 8.344], [5.854, 3.292, 8.344], [1.909, 3.429, 8.344], [3.842, 2.219, 7.605], [10.936, 0.097, 10.54], [8.887, 1.95, 10.562], [1.552, 6.712, 10.556], [4.25, 7.114, 10.54], [2.122, 9.41, 10.543], [-4.679, 7.965, 10.557], [-0.864, 6.732, 10.586], [8.053, 5.862, 10.587], [-1.425, 4.032, 10.586], [6.609, 2.996, 10.613], [-2.634, 9.428, 10.614], [1.803, 4.22, 10.613], [5.693, 0.509, 10.643], [4.424, 4.67, 10.646], [1.407, 1.484, 10.65], [3.836, 2.207, 10.781], [6.043, 6.465, 12.268], [-0.933, 1.982, 12.265], [0.669, 8.167, 12.271], [3.845, 8.869, 12.263], [-0.011, 5.06, 12.264], [8.244, 4.126, 12.266], [-2.457, 7.436, 12.266], [-4.567, 9.67, 12.351], [2.981, 5.768, 12.354], [7.36, 1.182, 12.356], [2.149, 2.758, 12.529], [4.224, 0.466, 12.528], [5.168, 3.403, 12.528], [-1.921, 5.54, 13.729], [10.931, 0.164, 13.799], [-4.191, 7.828, 13.811], [4.306, 7.09, 13.803], [2.076, 9.364, 13.801], [1.197, 6.359, 13.814], [8.769, 2.431, 13.81], [6.539, 4.76, 13.833], [0.29, 3.268, 13.832], [-1.057, 8.593, 13.832], [2.473, 0.927, 13.955], [3.423, 4.042, 13.958], [5.645, 1.662, 13.956], [-2.383, 7.302, 15.348], [-0.168, 5.058, 15.352], [8.319, 4.262, 15.349], [3.847, 8.872, 15.366], [6.068, 6.561, 15.374], [-1.035, 1.96, 15.369], [0.736, 8.102, 15.372], [-4.633, 9.612, 15.393], [2.956, 5.853, 15.401], [7.447, 1.159, 15.393], [2.027, 2.752, 15.439], [4.289, 0.365, 15.435], [5.221, 3.516, 15.44], [7.846, 6.039, 16.878], [-0.602, 6.827, 16.879], [-2.835, 9.093, 16.891], [0.716, 1.432, 16.903], [-1.471, 3.755, 16.878], [2.514, 7.619, 16.899], [0.318, 9.883, 16.9], [3.846, 2.208, 16.912], [1.609, 4.556, 16.905], [5.604, 8.345, 16.894], [9.197, 0.664, 16.891], [6.997, 2.971, 16.896], [4.738, 5.308, 16.914], [-2.372, 7.315, 18.409], [0.741, 8.098, 18.419], [4.294, 0.38, 18.407], [2.041, 2.733, 18.416], [-0.173, 5.045, 18.417], [3.853, 8.883, 18.425], [7.429, 1.17, 18.416], [5.208, 3.494, 18.416], [2.953, 5.834, 18.427], [-4.608, 9.624, 18.411], [-1.053, 1.958, 18.418], [8.306, 4.259, 18.412], [6.085, 6.579, 18.42], [-4.127, 7.855, 19.939], [-1.033, 8.582, 19.932], [2.506, 0.91, 19.912], [0.254, 3.245, 19.938], [-1.939, 5.544, 19.944], [2.084, 9.374, 19.952], [5.641, 1.667, 19.923], [3.404, 4.014, 19.925], [1.164, 6.318, 19.942], [10.943, 0.173, 19.95], [8.727, 2.463, 19.949], [6.539, 4.785, 19.932], [4.313, 7.106, 19.947]]}, "structure_relaxed_in_r2scan": {"lattice_angstrom": [[11.539, 0.0, 0.0], [-5.77, 9.993, 0.0], [-6.096, 2.974, 36.953]], "species": ["V", "V", "V", "V", "V", "V", "V", "V", "V", "V", "V", "V", "V", "P", "P", "P", "P", "P", "P", "P", "P", "P", "P", "P", "P", "P", "V", "V", "V", "V", "V", "V", "V", "V", "V", "V", "V", "V", "V", "P", "Si", "Si", "Si", "Si", "Si", "Si", "Si", "Si", "Si", "Si", "Si", "Si", "Si", "Si", "Si", "Si", "Si", "Si", "Si", "Si", "Si", "Si", "Si", "Si", "Si", "Si", "Si", "Si", "Si", "Si", "Si", "Si", "Si", "Si", "Si", "Si", "Si", "Si", "Si", "Si", "Si", "Si", "Si", "Si", "Si", "Si", "Si", "Si", "Si", "Si", "Si", "Si", "Si", "Si", "Si", "Si", "Si", "Si", "Si", "Si", "Si", "Si", "Si", "Si", "Si", "Si", "Si", "Si", "Si", "Si", "Si", "Si", "Si", "Si", "Si", "Si", "Si", "Si", "Si", "Si", "Si", "Si", "Si", "Si", "Si", "Si", "Si", "Si", "Si", "Si", "Si", "Si", "Si", "Si", "Si", "Si", "Si", "Si", "Si", "Si", "Si", "Si", "Si", "Si", "Si", "Si", "Si", "Si", "Si", "Si", "Si", "Si", "Si", "Si", "Si", "Si", "Si", "Si", "Si", "Si", "Si", "Si", "Si", "Si", "Si", "Si", "Si", "Si", "Si", "Si", "Si", "Si", "Si", "Si", "Si", "Si", "Si", "Si", "Si", "V", "V", "V", "V", "V", "V", "V", "V", "V", "V", "V", "V", "V", "P", "P", "P", "P", "P", "P", "P", "P", "P", "P", "P", "P", "P", "V", "V", "V", "V", "V", "V", "V", "V", "V", "V", "V", "V", "V", "P", "P", "P", "P", "P", "P", "P", "P", "P", "P", "P", "P", "P", "V", "V", "V", "V", "V", "V", "V", "V", "V", "V", "V", "V", "V", "P", "P", "P", "P", "P", "P", "P", "P", "P", "P", "P", "P", "P"], "cartesian_positions_angstrom": [[2.364, 9.744, -15.515], [-0.227, 0.501, -15.522], [9.065, 2.895, -15.496], [4.635, 7.376, -15.479], [0.667, 3.62, -15.406], [5.882, 2.106, -15.41], [1.508, 6.677, -15.38], [2.873, 1.281, -15.391], [3.71, 4.351, -15.377], [-3.751, 8.158, -15.405], [6.843, 5.135, -15.407], [-0.742, 8.981, -15.382], [-1.547, 5.932, -15.382], [4.168, 9.193, -14.067], [7.704, 1.588, -14.019], [-0.716, 2.295, -14.021], [6.409, 6.896, -13.895], [1.533, -0.059, -13.909], [1.038, 8.55, -13.917], [8.658, 4.661, -13.886], [4.589, 0.824, -13.802], [0.25, 5.39, -13.817], [3.287, 6.191, -13.853], [5.48, 3.871, -13.782], [2.395, 3.041, -13.797], [-2.009, 7.673, -13.745], [-0.328, 0.435, -12.632], [2.48, 9.863, -12.611], [9.039, 2.753, -12.545], [4.644, 7.514, -12.448], [0.518, 3.394, -12.362], [6.136, 2.061, -12.329], [-3.948, 8.163, -12.304], [-0.658, 9.1, -12.27], [6.932, 5.088, -12.311], [3.65, 4.423, -12.26], [1.722, 7.093, -12.262], [-1.439, 5.762, -12.293], [2.656, 1.196, -12.274], [7.558, 3.366, -10.827], [9.604, 1.053, -10.876], [0.487, 1.568, -10.623], [3.368, 8.704, -10.662], [5.878, 8.991, -10.66], [1.045, 9.832, -10.65], [-1.29, 3.463, -10.569], [-3.086, 6.49, -10.609], [-2.52, 9.19, -10.601], [-0.299, 7.241, -10.601], [4.52, 1.26, -10.622], [3.476, 6.226, -10.522], [2.464, 3.048, -10.526], [6.024, 6.561, -10.626], [1.215, 5.198, -10.889], [5.319, 3.753, -10.559], [9.614, 1.082, -7.585], [5.807, 9.947, -8.39], [1.811, 10.009, -8.359], [-1.854, 3.367, -8.274], [-1.995, 9.965, -8.343], [-0.023, 6.729, -8.286], [-3.785, 6.629, -8.303], [3.795, 6.658, -8.225], [1.977, 3.29, -8.227], [5.724, 3.404, -8.241], [5.798, 7.736, -7.486], [5.693, 1.137, -7.482], [7.718, 4.433, -7.476], [0.048, 4.476, -7.48], [1.902, 1.069, -7.445], [1.888, 7.816, -7.454], [-1.927, 7.785, -7.413], [3.828, 4.459, -7.394], [7.693, 4.442, -5.104], [5.77, 7.773, -5.104], [9.616, 1.11, -5.104], [0.0, 4.442, -5.104], [-1.923, 7.773, -5.104], [1.923, 1.11, -5.104], [3.846, 4.442, -5.104], [1.923, 7.773, -5.104], [5.77, 1.11, -5.104], [-1.923, 5.552, -4.318], [-3.846, 8.883, -4.318], [0.0, 2.221, -4.318], [1.923, 5.552, -4.318], [0.0, 8.883, -4.318], [3.846, 2.221, -4.318], [5.77, 5.552, -4.318], [3.846, 8.883, -4.318], [7.693, 2.221, -4.318], [-1.923, 5.552, -1.963], [-3.846, 8.883, -1.963], [0.0, 2.221, -1.963], [1.923, 5.552, -1.963], [0.0, 8.883, -1.963], [3.846, 2.221, -1.963], [5.77, 5.552, -1.963], [3.846, 8.883, -1.963], [7.693, 2.221, -1.963], [0.0, 6.662, -1.178], [-1.923, 9.993, -1.178], [1.923, 3.331, -1.178], [3.846, 6.662, -1.178], [1.923, 9.993, -1.178], [5.77, 3.331, -1.178], [-3.846, 6.662, -1.178], [0.0, 0.0, -1.178], [-1.923, 3.331, -1.178], [0.0, 6.662, 1.178], [-1.923, 9.993, 1.178], [1.923, 3.331, 1.178], [3.846, 6.662, 1.178], [1.923, 9.993, 1.178], [5.77, 3.331, 1.178], [-3.846, 6.662, 1.178], [5.77, 9.993, 1.178], [-1.923, 3.331, 1.178], [1.923, 7.773, 1.963], [5.77, 1.11, 1.963], [3.846, 4.442, 1.963], [5.77, 7.773, 1.963], [9.616, 1.11, 1.963], [7.693, 4.442, 1.963], [-1.923, 7.773, 1.963], [1.923, 1.11, 1.963], [0.0, 4.442, 1.963], [1.923, 7.773, 4.318], [5.77, 1.11, 4.318], [3.846, 4.442, 4.318], [5.77, 7.773, 4.318], [9.616, 1.11, 4.318], [7.693, 4.442, 4.318], [-1.923, 7.773, 4.318], [1.923, 1.11, 4.318], [0.0, 4.442, 4.318], [3.846, 8.883, 5.104], [7.693, 2.221, 5.104], [5.77, 5.552, 5.104], [-3.846, 8.883, 5.104], [0.0, 2.221, 5.104], [-1.923, 5.552, 5.104], [0.0, 8.883, 5.104], [3.846, 2.221, 5.104], [1.923, 5.552, 5.104], [3.847, 8.882, 7.403], [-1.923, 5.549, 7.408], [-0.06, 8.889, 7.457], [0.032, 2.268, 7.457], [5.797, 5.5, 7.456], [7.747, 2.21, 7.485], [-3.884, 8.841, 7.483], [1.905, 5.609, 7.486], [11.49, 0.041, 8.227], [1.912, 9.931, 8.227], [3.908, 6.684, 8.228], [-0.071, 6.701, 8.302], [7.696, 6.586, 8.306], [-1.857, 3.368, 8.31], [-1.988, 9.94, 8.365], [5.843, 3.303, 8.363], [1.903, 3.414, 8.362], [3.842, 2.22, 7.585], [10.97, 0.128, 10.529], [8.942, 1.818, 10.659], [1.684, 6.85, 10.675], [4.267, 7.071, 10.529], [2.098, 9.444, 10.53], [-4.819, 8.012, 10.662], [-0.799, 6.758, 10.599], [8.035, 5.913, 10.6], [-1.433, 4.001, 10.602], [6.633, 3.055, 10.647], [-2.599, 9.392, 10.65], [1.719, 4.213, 10.646], [5.631, 0.612, 10.626], [4.336, 4.524, 10.622], [1.542, 1.505, 10.628], [3.838, 2.19, 10.763], [6.022, 6.365, 12.32], [-0.812, 2.018, 12.312], [0.583, 8.278, 12.311], [3.848, 8.874, 12.26], [0.032, 5.08, 12.273], [8.23, 4.099, 12.268], [-2.472, 7.48, 12.269], [-4.54, 9.746, 12.394], [3.031, 5.708, 12.398], [7.303, 1.18, 12.397], [2.219, 2.786, 12.603], [4.184, 0.516, 12.604], [5.153, 3.341, 12.602], [-1.917, 5.55, 13.763], [10.939, 0.174, 13.823], [-4.204, 7.832, 13.82], [4.312, 7.087, 13.827], [2.076, 9.375, 13.827], [1.207, 6.387, 13.826], [8.79, 2.425, 13.818], [6.555, 4.723, 13.877], [0.327, 3.309, 13.88], [-1.097, 8.609, 13.882], [2.459, 0.95, 14.03], [3.452, 4.054, 14.041], [5.651, 1.645, 14.035], [-2.399, 7.29, 15.378], [-0.17, 5.096, 15.379], [8.354, 4.262, 15.375], [3.854, 8.877, 15.397], [6.083, 6.565, 15.406], [-1.029, 1.974, 15.4], [0.739, 8.107, 15.402], [-4.643, 9.613, 15.442], [2.968, 5.877, 15.451], [7.47, 1.155, 15.443], [2.042, 2.779, 15.511], [4.273, 0.368, 15.504], [5.242, 3.505, 15.512], [7.852, 6.04, 16.93], [-0.611, 6.84, 16.931], [-2.843, 9.083, 16.949], [0.708, 1.439, 16.954], [-1.46, 3.767, 16.928], [2.518, 7.638, 16.947], [0.332, 9.877, 16.952], [3.853, 2.21, 16.977], [1.601, 4.584, 16.962], [5.611, 8.348, 16.942], [9.219, 0.672, 16.936], [7.03, 2.972, 16.953], [4.755, 5.328, 16.967], [-2.378, 7.32, 18.474], [0.742, 8.104, 18.476], [4.298, 0.37, 18.47], [2.041, 2.743, 18.475], [-0.178, 5.06, 18.477], [3.864, 8.89, 18.483], [7.449, 1.169, 18.476], [5.23, 3.497, 18.476], [2.954, 5.853, 18.48], [-4.606, 9.629, 18.483], [-1.039, 1.968, 18.478], [8.318, 4.266, 18.476], [6.097, 6.583, 18.484], [-4.132, 7.86, 20.027], [-1.039, 8.567, 20.004], [2.507, 0.903, 19.978], [0.241, 3.267, 20.003], [-1.945, 5.559, 20.024], [2.103, 9.37, 20.016], [5.67, 1.655, 19.977], [3.406, 4.029, 19.969], [1.152, 6.337, 20.002], [10.952, 0.184, 20.024], [8.742, 2.467, 20.016], [6.565, 4.792, 20.0], [4.328, 7.129, 20.011]]}}, {"contact_face": "(0001)", "contact_strains_percent": [5.8, 5.8], "area_angstrom2": 38.4, "formula": "P24Si48V20", "electron_barrier_eV": 0.71, "hole_barrier_eV": 0.4, "interface_energy_J_per_m2": 1.59, "k_mesh": [6, 6, 1], "largest_force_eV_per_angstrom": 0.084, "relaxation_settled": true, "thickest_mixed_layer_angstrom": 0.0, "contact_atoms": 44, "contact_atoms_over_3.6_angstrom_from_the_semiconductors": 36, "structure_from_the_learned_potential": {"lattice_angstrom": [[0.0, 6.662, 0.0], [-5.77, -3.331, 0.0], [2.868, -1.671, 41.748]], "species": ["P", "P", "P", "P", "V", "V", "V", "V", "P", "P", "P", "P", "Si", "Si", "Si", "Si", "Si", "Si", "Si", "Si", "Si", "Si", "Si", "Si", "Si", "Si", "Si", "Si", "Si", "Si", "Si", "Si", "Si", "Si", "Si", "Si", "Si", "Si", "Si", "Si", "Si", "Si", "Si", "Si", "Si", "Si", "Si", "Si", "Si", "Si", "Si", "Si", "Si", "Si", "Si", "Si", "Si", "Si", "Si", "Si", "P", "P", "P", "P", "V", "V", "V", "V", "P", "P", "P", "P", "V", "V", "V", "V", "P", "P", "P", "P", "V", "V", "V", "V", "P", "P", "P", "P", "V", "V", "V", "V"], "cartesian_positions_angstrom": [[-3.84, 0.005, -16.497], [-0.94, 1.683, -16.475], [-3.838, 3.319, -16.475], [-0.972, 5.01, -16.474], [-4.832, 1.597, -14.998], [-4.723, -1.649, -14.997], [-1.967, 0.077, -14.998], [-1.918, 3.337, -14.99], [-5.764, 3.338, -13.698], [-2.774, 5.036, -13.559], [-0.021, 3.232, -13.556], [-2.958, 1.75, -13.556], [-2.076, 5.444, -11.428], [-0.007, 2.423, -11.426], [-3.66, 2.141, -11.423], [-5.762, 3.336, -11.326], [-3.837, 0.003, -10.495], [-1.915, 3.336, -10.446], [-5.764, 3.336, -8.488], [-3.842, 0.003, -8.165], [-1.919, 3.335, -8.133], [-5.762, 1.183, -7.468], [-3.902, 4.414, -7.467], [-1.862, 1.078, -7.468], [-1.923, 1.11, -5.104], [-3.846, -2.221, -5.104], [0.0, 4.442, -5.104], [0.0, 2.221, -4.318], [-1.923, -1.11, -4.318], [-3.846, 2.221, -4.318], [0.0, 2.221, -1.963], [-1.923, -1.11, -1.963], [-3.846, 2.221, -1.963], [-3.846, 0.0, -1.178], [0.0, 6.662, -1.178], [-1.923, 3.331, -1.178], [-3.846, 0.0, 1.178], [0.0, 6.662, 1.178], [-1.923, 3.331, 1.178], [-1.923, 1.11, 1.963], [-3.846, -2.221, 1.963], [0.0, 4.442, 1.963], [-1.923, 1.11, 4.318], [-3.846, -2.221, 4.318], [0.0, 4.442, 4.318], [0.0, 2.221, 5.104], [-1.923, -1.11, 5.104], [-3.846, 2.221, 5.104], [-5.715, -1.08, 7.466], [-3.857, 2.152, 7.467], [-1.987, -1.075, 7.467], [-1.93, 3.329, 8.131], [-0.008, 6.661, 8.162], [-3.853, -0.001, 8.489], [-1.93, 3.328, 10.442], [-5.777, 3.33, 10.49], [-3.855, -0.003, 11.319], [-3.837, 4.244, 11.418], [-1.77, 1.219, 11.422], [-0.185, 4.524, 11.42], [-0.895, 4.918, 13.546], [-3.83, 3.43, 13.547], [-1.076, 1.633, 13.551], [-3.857, -0.003, 13.692], [-1.933, 3.332, 14.982], [-4.79, 1.738, 14.988], [-1.886, -0.072, 14.989], [-4.895, -1.68, 14.99], [-2.879, 1.656, 16.465], [-0.012, 3.346, 16.467], [-2.909, 4.982, 16.469], [-0.011, 6.659, 16.489], [-4.804, 1.662, 17.932], [-1.934, 3.327, 17.933], [-4.825, -1.654, 17.932], [-1.944, -0.012, 17.932], [-3.856, 3.334, 19.402], [-0.969, 4.992, 19.401], [-3.858, -0.001, 19.407], [-0.976, 1.661, 19.403], [-4.822, 1.671, 20.869], [-1.932, 3.332, 20.868], [-4.823, -1.668, 20.87], [-1.933, -0.007, 20.869], [-2.895, 1.664, 22.333], [-0.007, 3.333, 22.338], [-2.897, 4.992, 22.338], [-0.014, 6.664, 22.34], [-4.81, 1.676, 23.809], [-1.929, 3.318, 23.808], [-4.819, -1.664, 23.808], [-1.95, 0.002, 23.809]]}, "structure_relaxed_in_r2scan": {"lattice_angstrom": [[0.0, 6.662, 0.0], [-5.77, -3.331, 0.0], [2.865, -1.698, 41.685]], "species": ["P", "P", "P", "P", "V", "V", "V", "V", "P", "P", "P", "P", "Si", "Si", "Si", "Si", "Si", "Si", "Si", "Si", "Si", "Si", "Si", "Si", "Si", "Si", "Si", "Si", "Si", "Si", "Si", "Si", "Si", "Si", "Si", "Si", "Si", "Si", "Si", "Si", "Si", "Si", "Si", "Si", "Si", "Si", "Si", "Si", "Si", "Si", "Si", "Si", "Si", "Si", "Si", "Si", "Si", "Si", "Si", "Si", "P", "P", "P", "P", "V", "V", "V", "V", "P", "P", "P", "P", "V", "V", "V", "V", "P", "P", "P", "P", "V", "V", "V", "V", "P", "P", "P", "P", "V", "V", "V", "V"], "cartesian_positions_angstrom": [[-3.831, 0.029, -16.479], [-0.955, 1.713, -16.45], [-3.809, 3.342, -16.446], [-0.977, 5.001, -16.446], [-4.796, 1.61, -14.95], [-4.728, -1.592, -14.956], [-1.983, 0.057, -14.947], [-1.91, 3.356, -14.946], [-5.757, 3.357, -13.733], [-2.779, 5.051, -13.5], [-0.013, 3.24, -13.498], [-2.955, 1.746, -13.5], [-2.075, 5.457, -11.364], [-0.024, 2.404, -11.371], [-3.692, 2.149, -11.375], [-5.771, 3.333, -11.061], [-3.852, 0.001, -10.466], [-1.927, 3.336, -10.422], [-5.77, 3.33, -8.462], [-3.85, 0.004, -8.147], [-1.928, 3.333, -8.118], [-5.767, 1.165, -7.46], [-3.896, 4.416, -7.462], [-1.872, 1.078, -7.464], [-1.923, 1.11, -5.104], [-3.846, -2.221, -5.104], [0.0, 4.442, -5.104], [0.0, 2.221, -4.318], [-1.923, -1.11, -4.318], [-3.846, 2.221, -4.318], [0.0, 2.221, -1.963], [-1.923, -1.11, -1.963], [-3.846, 2.221, -1.963], [-3.846, 0.0, -1.178], [0.0, 6.662, -1.178], [-1.923, 3.331, -1.178], [-3.846, 0.0, 1.178], [0.0, 6.662, 1.178], [-1.923, 3.331, 1.178], [-1.923, 1.11, 1.963], [-3.846, -2.221, 1.963], [0.0, 4.442, 1.963], [-1.923, 1.11, 4.318], [-3.846, -2.221, 4.318], [0.0, 4.442, 4.318], [0.0, 2.221, 5.104], [-1.923, -1.11, 5.104], [-3.846, 2.221, 5.104], [-5.723, -1.083, 7.463], [-3.85, 2.168, 7.461], [-1.974, -1.076, 7.465], [-1.92, 3.333, 8.124], [0.004, 6.66, 8.152], [-3.848, 0.002, 8.461], [-1.922, 3.331, 10.429], [-5.766, 3.334, 10.472], [-3.846, 0.004, 11.068], [-3.824, 4.264, 11.378], [-1.772, 1.21, 11.371], [-0.156, 4.517, 11.381], [-0.893, 4.922, 13.507], [-3.836, 3.429, 13.506], [-1.07, 1.618, 13.507], [-3.861, -0.019, 13.741], [-1.939, 3.313, 14.954], [-4.822, 1.727, 14.958], [-1.866, -0.05, 14.956], [-4.89, -1.732, 14.964], [-2.872, 1.668, 16.455], [-0.04, 3.328, 16.454], [-2.894, 4.956, 16.459], [-0.017, 6.64, 16.488], [-4.788, 1.605, 17.899], [-1.937, 3.312, 17.918], [-4.802, -1.639, 17.897], [-1.992, -0.018, 17.9], [-3.859, 3.322, 19.381], [-0.966, 4.991, 19.371], [-3.854, -0.007, 19.401], [-0.969, 1.655, 19.382], [-4.854, 1.673, 20.847], [-1.926, 3.332, 20.85], [-4.828, -1.691, 20.844], [-1.9, -0.032, 20.848], [-2.899, 1.648, 22.294], [-0.015, 3.318, 22.313], [-2.894, 4.981, 22.314], [-0.017, 6.644, 22.324], [-4.762, 1.659, 23.795], [-1.951, 3.28, 23.797], [-4.817, -1.67, 23.776], [-1.966, 0.036, 23.796]]}}], "notes_on_the_results": {"notes": ["the search could add or remove atoms at the chemical potentials given, as if from a reservoir, and the interface energy includes what that gained; had the two crystals been their only source, with pure elements left over, the same cells would give 2.17 J/m², or less if those elements reacted in turn"]}, "run_times": ["structure search with the learned potential PET-MAD, 4 runs (85 to 257 atoms): 399 to 1,859 s each on 16 vCPUs (AMD EPYC, Intel Xeon).", "r²SCAN relaxation in our DFT code, 3 runs (85 to 257 atoms): 26 to 1,008 s each on 16 vCPUs (AMD EPYC, Intel Xeon).", "r²SCAN single point in our DFT code (85 atoms): 312 s on 16 vCPUs (AMD EPYC).", "r²SCAN single point in our DFT code (257 atoms): 349 s on 60 vCPUs (Intel Xeon).", "r²SCAN single point in our DFT code (92 atoms): 81 s on 16 vCPUs (AMD EPYC)."]}